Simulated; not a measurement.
{"formula": "In", "space_group": "I4/mmm", "property": "a first look at the mean thermal expansion and, from orthorhombic up, each axis's", "method": {"name": "quasi-harmonic phonons in a learned potential, starting from the crystal as relaxed in r²SCAN", "program": "the learned potential PET-MAD", "settings": {"potential": "PET-MAD"}, "run_in": "PET-MAD", "in_general": "The potential, not DFT, relaxes the crystal, whose phonons are calculated with it pulled and pushed. Grüneisen's relation gives the expansion, at the volume of 0 K. A potential's phonons can change erratically with strain. Which axis expands most is often wrong. The potential gives the forces and stresses. Our own scripts relax the crystal and take its compliance and force constants by finite differences, phonopy interpolates those, and the scripts sum over the modes."}, "values": {"mean_linear_thermal_expansion_at_300_K_by_a_learned_potential_in_10⁻⁶/K": null, "mean_linear_thermal_expansion_from_300_to_1000_K_by_a_learned_potential_in_10⁻⁶/K": null, "mean_Grüneisen_parameter_at_300_K_by_a_learned_potential": null, "thermal_pressure_coefficient_at_300_K_by_a_learned_potential_in_MPa/K": null, "Reuss_bulk_modulus_at_300_K_by_a_learned_potential_in_GPa": null, "heat_capacity_at_constant_pressure_at_300_K_by_a_learned_potential_in_J/(K·mol_of_atoms)": null, "thermal_expansion_along_a_at_300_K_by_a_learned_potential_in_10⁻⁶/K": null, "thermal_expansion_along_b_at_300_K_by_a_learned_potential_in_10⁻⁶/K": null, "thermal_expansion_along_c_at_300_K_by_a_learned_potential_in_10⁻⁶/K": null}, "structure": {"cell": {"a": 3.286, "c": 4.871}, "sites": [["In", "2a", 0, 0, 0]], "relaxed_in": "r²SCAN", "starting_structure": "a measured one from the Crystallography Open Database"}, "notes_on_the_results": {"notes": ["Thermal expansion, quasi-harmonic to first order, in the learned potential PET-MAD, which learned r²SCAN. The potential itself relaxed the crystal, to 26.18 Å³ per atom (with c 7% longer than in r²SCAN), and every value here is for that structure, which DFT didn't relax. The expansion isn't settled, since some modes change so steeply with strain that the approximation fails by 300 K, as it does near a soft mode or in a very anharmonic crystal. Taken at face value it gives a mean linear coefficient of 43.9 × 10⁻⁶/K. The numbers that follow may be far off, and aren't counted as results. The phonons are on a dense mesh, with the crystal pulled and pushed a little. The axes are those of its cell in I4/mmm, with a = 3.17 and c = 5.19 Å. The values along them are very unsure: the length of our pulls alone can part two equivalent directions by 10 × 10⁻⁶/K, as it did when hcp Zr was treated as orthorhombic. It leaves out electrons, spins, defects, melting and other changes of phase, and any anharmonicity beyond the modes' shift with strain.", "Structure as PET-MAD, and not DFT, relaxed it: {\"group\": \"I4/mmm\", \"cell\": {\"a\": 3.175, \"c\": 5.194}, \"sites\": [[\"In\", \"2a\", 0, 0, 0]]} Neighbours: In has 12 In (4 at 3.17 and 8 at 3.43 Å) [cuboctahedron].", "At 300 K the mean linear coefficient is 43.9 × 10⁻⁶/K: −65.4 across c and 263 along c. That is for the cell about which the crystal was pulled, since its energy at 0 K has no minimum near enough to be trusted."]}, "run_times": {"this_calculation": ["The learned potential PET-MAD, relaxation (1 atom): 12 s on 4 vCPUs (AMD EPYC).", "The learned potential PET-MAD, relaxation, and quasi-harmonic phonons in supercells (1-atom unit cell): 21 s on 4 vCPUs (AMD EPYC).", "Together these used 2.2 vCPU-minutes."]}}